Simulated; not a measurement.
{"formula": "Ba2Sn", "space_group": "Pnma", "property": "point defect", "of": {"defect": "In on Sn's site"}, "method": {"name": "r²SCAN supercell at one k-point, searched from several starting structures in PBEsol, corrected for its size, and set against HSE06's band edges", "program": "VASP 6.6.1, with our DFT code for the band edges and the permittivity, and pydefect 0.10.1 for the correction", "known_error": "Twenty-four acceptors' levels were 0.26 eV from measured ones on average, and mostly too deep; formation energies were 0.5 eV off for Schottky and Frenkel pairs, nearly all in halides, and a like calculation of neutral oxygen vacancies was 0.8 eV off."}, "notes": ["Charges from +3 to −1 were calculated, in a supercell of 48 atoms whose images lie 13.8 Å apart. There, at one mean-value k-point, away from Γ, VASP relaxed 18 defect structures with PBEsol, and then, with r²SCAN, the best at each charge that the defect held. A relaxation stops, often at its first step in the second functional, once it is predicted to gain under 4 meV more in the first or 8 meV in the second, and that gain is counted. One that runs out of steps may have up to 50 meV left. The size correction (after Kumagai and Oba) uses a static permittivity of 23 to 30 by axis, from our DFT code's perturbation theory with r²SCAN. That functional gives this crystal a direct gap of only 0.25 eV, so the permittivity is a rough one, from a coarse k-mesh that avoids the points of high symmetry."], "caution": "Some of these results are doubtful; see the notes after them.", "structure": {"cell": {"a": 8.816, "b": 5.672, "c": 10.656}, "sites": [["Ba", "4c", 0.0202, 0.25, 0.178], ["Ba", "4c", 0.1533, 0.25, 0.5795], ["Sn", "4c", 0.2491, 0.25, 0.8975]], "relaxed_in": "r²SCAN", "starting_structure": "a calculated one from the Materials Project"}, "values": {"host_band_gap_eV": 0.36, "stable_charges": [1, 0, -1], "transition_levels": [{"charges": "+1/0", "above_valence_band_eV": 0.03, "below_conduction_band_eV": 0.33}, {"charges": "0/-1", "above_valence_band_eV": 0.31, "below_conduction_band_eV": 0.06}], "formation_energy_with_fermi_level_at_valence_band_top_eV": {"+2": 0.65, "+1": 0.17, "0": 0.21, "-1": 0.51}, "formation_energy_with_fermi_level_in_mid_gap_eV": 0.21, "growth_for_these_energies": {"favours_the_defect": "most", "chemical_potentials_from_elements_at_0_K_eV": {"In": -1.0, "Sn": -1.99}, "in_equilibrium_with": ["solid BaIn from the Materials Project", "solid Ba₂₈In₁₁ (structure by analogy)"]}, "unpaired_electrons": {"+1": 2, "0": 1, "-1": 0}}, "ground_state": {"method": "r²SCAN", "program": "our DFT code", "energy_above_hull_meV_per_atom": 0, "magnetic_order": "none"}, "notes_on_the_results": {"notes": ["Aligned by the mean electrostatic potential, HSE06's valence-band top lies 0.15 eV below r²SCAN's, and its conduction-band bottom 0.01 eV below r²SCAN's, whose gap is 0.22 eV with the supercell's settings. These values leave out spin–orbit coupling, which hardly changes the ground state's gap. Unless it is said below, a deep level stays put while those edges move, so its depth changes by that edge's shift.", "At a charge of −1, it has 9 Ba at 3.49 to 4.23 Å, where Sn had 9 Ba at 3.49 to 4.20 Å. At a charge of 0, with one unpaired electron and 42% of the atoms' spin on one In, it has 9 Ba at 3.51 to 4.23 Å, where Sn had 9 Ba at 3.49 to 4.20 Å. At a charge of +1, with two unpaired electrons and 41% of the atoms' spin on one In, it has 9 Ba at 3.51 to 4.36 Å, where Sn had 9 Ba at 3.49 to 4.20 Å.", "With the Fermi level at the valence-band top, the formation energy is 1.31 eV at a charge of +3. By these runs that charge is never stable, and in a larger cell the defect may not keep it.", "At a charge of +2, where it isn't stable, the last carriers may be the band's own, which only so small a cell holds near the defect. The level (+1/0) lies inside r²SCAN's own valence band, and would leave the gap if it moved with that edge to HSE06's. The level (+1/0) lies so near the valence-band top that the charge +1 may not be stable. The level (0/−1) lies so near the conduction-band bottom that the charge −1 may not be stable. Each charge's spin was chosen at a k-point that splits degenerate levels, and in PBEsol unless another came close there, so a higher one may be the true one. Only the nearest neighbours are listed, so longer bonds may be left out.", "The remaining notes are on the crystal's structure and ground state.", "In r²SCAN, a gap as narrow as this crystal's is often half the real one, or less."]}, "run_times": {"this_property": ["Our DFT code, r²SCAN single point, 2 runs (12 atoms): 11 s (24 k-points) and 22 s (90 k-points) on 4 vCPUs (AMD EPYC).", "Our DFT code, HSE06 single point with band energies, 2 runs (12 atoms, 45 k-points): 2.4 min (bands at 3 k-points) and 3.1 min (bands at 7 k-points) on 32 vCPUs (AMD EPYC).", "Our DFT code, r²SCAN single point with band energies (12 atoms, 54 k-points, bands at 4 k-points): 16 s on 4 vCPUs (AMD EPYC).", "Our DFT code, r²SCAN DFPT permittivity and Born charges with their ground state (12 atoms, 16 k-points): 3.3 min on 16 vCPUs (AMD EPYC).", "Our DFT code, r²SCAN DFPT Γ-point phonons with their ground state (12 atoms, 16 k-points): 5.2 min on 16 vCPUs (AMD EPYC).", "pydefect, finite-size charge corrections, 20 runs: 2 to 3 s each on 4 vCPUs, summing to 45 s.", "Its runs, timed or not, include those on the perfect crystal, and any on an element, but not those behind its hull of competing phases."]}}